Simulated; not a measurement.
{"formula": "AgPtAsS2", "space_group": "Cmc2_1", "property": "Raman spectrum", "method": {"name": "harmonic modes at Γ, from force constants, Born charges and Raman tensors by perturbation theory in r²SCAN, with Placzek's formula for a powder's areas at 532 nm and 300 K, off resonance", "program": "The DFT code, with our own scripts for the modes, their symmetries and their areas", "known_error": "In our tests on 40 insulators, half of 110 measured Raman lines were met within 1.4%, and nine in ten within 7%."}, "notes": ["Strongest means of largest area. Widths aren't calculated, and a narrow line may stand taller.", "Only a few kinds of bond are examined in naming a mode's motion, so it may also stretch others.", "Polar modes are given at their transverse frequencies, with only the Raman area that is scattered within about 15 cm⁻¹ of those. Their longitudinal and oblique waves scatter at other frequencies, and are left out of the lines, the total and the shares.", "Stability away from Γ wasn't calculated.", "The values leave out spin–orbit coupling.", "The remaining notes are on the crystal's structure and ground state.", "r²SCAN puts Cu's and Ag's filled d levels too high, so such a compound's gap is typically 0.6 to 1.1 eV too narrow, and can close."], "caution": "Some of these results are doubtful; see the notes after them.", "values": {"lines_allowed_by_symmetry": 27, "strongest_line_cm-1": null, "strongest_line_percent_of_area": null, "strongest_line_efficiency_1e-9_per_cm_per_sr": null, "total_efficiency_1e-9_per_cm_per_sr": null, "lines": [{"frequency_cm-1": 41, "symmetry": "A2", "area_percent_of_strongest": null, "kinetic_energy_and_motion": "Ag 94%"}, {"frequency_cm-1": 44, "symmetry": "B1", "area_percent_of_strongest": null, "kinetic_energy_and_motion": "Ag 69%, Pt 20%"}, {"frequency_cm-1": 47, "symmetry": "B2", "area_percent_of_strongest": null, "kinetic_energy_and_motion": "Ag 89%"}, {"frequency_cm-1": 65, "symmetry": "A1", "area_percent_of_strongest": null, "kinetic_energy_and_motion": "Ag 72%, Pt 16%"}, {"frequency_cm-1": 82, "symmetry": "A1", "area_percent_of_strongest": null, "kinetic_energy_and_motion": "Ag 82%"}, {"frequency_cm-1": 89, "symmetry": "A2", "area_percent_of_strongest": null, "kinetic_energy_and_motion": "Pt 79%"}, {"frequency_cm-1": 125, "symmetry": "B2", "area_percent_of_strongest": null, "kinetic_energy_and_motion": "Ag 60%, Pt 27%"}, {"frequency_cm-1": 127, "symmetry": "B2", "area_percent_of_strongest": null, "kinetic_energy_and_motion": "Pt 69%, Ag 18%"}, {"frequency_cm-1": 131, "symmetry": "A1", "area_percent_of_strongest": null, "kinetic_energy_and_motion": "Pt 71%, As 16%"}, {"frequency_cm-1": 182, "symmetry": "B1", "area_percent_of_strongest": null, "kinetic_energy_and_motion": "S 89%"}, {"frequency_cm-1": 186, "symmetry": "A2", "area_percent_of_strongest": null, "kinetic_energy_and_motion": "S 91%"}, {"frequency_cm-1": 194, "symmetry": "A1", "area_percent_of_strongest": null, "kinetic_energy_and_motion": "As 56%, Pt 24%, S 19%"}, {"frequency_cm-1": 196, "symmetry": "B2", "area_percent_of_strongest": null, "kinetic_energy_and_motion": "As 46%, S 31%, Pt 23%"}, {"frequency_cm-1": 213, "symmetry": "A2", "area_percent_of_strongest": null, "kinetic_energy_and_motion": "As 66%, S 32%"}, {"frequency_cm-1": 222, "symmetry": "B1", "area_percent_of_strongest": null, "kinetic_energy_and_motion": "As 62%, S 28%"}, {"frequency_cm-1": 243, "symmetry": "A1", "area_percent_of_strongest": null, "kinetic_energy_and_motion": "S 58%, As 34%"}, {"frequency_cm-1": 251, "symmetry": "B2", "area_percent_of_strongest": null, "kinetic_energy_and_motion": "S 72%"}, {"frequency_cm-1": 258, "symmetry": "A1", "area_percent_of_strongest": null, "kinetic_energy_and_motion": "As 44%, Pt 29%, S 24%"}, {"frequency_cm-1": 270, "symmetry": "B2", "area_percent_of_strongest": null, "kinetic_energy_and_motion": "As 71%, S 18%"}, {"frequency_cm-1": 274, "symmetry": "A2", "area_percent_of_strongest": null, "kinetic_energy_and_motion": "S 62%, As 19%, Pt 19%; stretches Pt–S"}, {"frequency_cm-1": 285, "symmetry": "B1", "area_percent_of_strongest": null, "kinetic_energy_and_motion": "S 64%, Pt 23%; stretches Pt–S"}, {"frequency_cm-1": 302, "symmetry": "A1", "area_percent_of_strongest": null, "kinetic_energy_and_motion": "S 92%; stretches Pt–S"}, {"frequency_cm-1": 311, "symmetry": "B2", "area_percent_of_strongest": null, "kinetic_energy_and_motion": "S 86%; stretches Pt–S"}, {"frequency_cm-1": 335, "symmetry": "A1", "area_percent_of_strongest": null, "kinetic_energy_and_motion": "S 93%; stretches Pt–S"}, {"frequency_cm-1": 346, "symmetry": "B2", "area_percent_of_strongest": null, "kinetic_energy_and_motion": "S 83%; stretches Pt–S"}, {"frequency_cm-1": 366, "symmetry": "A1", "area_percent_of_strongest": null, "kinetic_energy_and_motion": "S 79%, As 20%; stretches As–S"}, {"frequency_cm-1": 374, "symmetry": "B2", "area_percent_of_strongest": null, "kinetic_energy_and_motion": "S 74%, As 26%; stretches As–S"}], "optical_modes_by_where_symmetry_allows_them": {"Raman": "5A2", "Raman and infrared": "9A1 + 4B1 + 9B2"}, "mean_electronic_permittivity": 15.9}, "structure": {"cell": {"a": 3.789, "b": 17.255, "c": 5.93}, "sites": [["Ag", "4a", 0, 0.0373, 0], ["Pt", "4a", 0, 0.316, 0.0099], ["As", "4a", 0, 0.2676, 0.4019], ["S", "4a", 0, 0.0989, 0.6107], ["S", "4a", 0, 0.3695, 0.6374]], "relaxed_in": "r²SCAN", "starting_structure": "a calculated one, made by putting other elements into a structure from the Materials Project or the Crystallography Open Database and relaxing it with the learned potential PET-OMat"}, "ground_state": {"method": "r²SCAN", "program": "dft", "energy_above_hull_meV_per_atom": 0, "magnetic_order": "none"}, "notes_on_the_results": {"notes": ["In r²SCAN the crystal has almost no gap, so any laser would be in resonance.", "In r²SCAN the least direct gap is only 0.61 eV, under our limit of 0.7 eV, below which a response of third order depends strongly on the gap, and may not be converged. So the lines' areas are unsettled, and nothing that rests on them counts as a value.", "Its lines under 50 cm⁻¹ aren't counted among the strongest, in the shares or in the efficiencies. They lie close to the laser's own line, and their areas go nearly as the inverse square of an unsure frequency. As calculated, and in percent of the strongest line above 50 cm⁻¹, those areas are 5 at 41, 4 at 44 and 2 at 47 cm⁻¹.", "By the unsettled areas, the line of largest area above 50 cm⁻¹, at 335 cm⁻¹ and of symmetry A1, has an efficiency of 51715 × 10⁻⁹ per cm and steradian, and 49% of the area of all the transverse lines above 50 cm⁻¹. Together, they have 106594 × 10⁻⁹ per cm and steradian.", "In the vibration at 335 cm⁻¹, with the largest move of an atom taken as 0.1 Å, the first-order changes of length include +0.03 Å for As–S (2.25 Å long), +0.05 to +0.07 Å for Pt–S (2.39 to 2.47 Å long, and changing most at 2.47) and −0.09 to −0.03 Å for Ag–S (2.44 to 2.62 Å long, and changing most at 2.44).", "For the three strongest lines above 50 cm⁻¹ by the unsettled areas, the sites with at least 15% of the kinetic energy are: S1 (72%) and S2 (21%) in the A1 line at 335 cm⁻¹; Pt (71%) and As (16%) in the A1 line at 131 cm⁻¹; As (56%), Pt (24%) and S2 (17%) in the A1 line at 194 cm⁻¹. An element's sites are numbered in the structure's order.", "With a least direct gap of only 0.61 eV in r²SCAN, the Raman strengths are rough, and in our test a gap of 1.2 eV gave ZnO the wrong strongest line. They grow fast as a gap narrows, so any error in the gap shows in them, and a laser of 2.33 eV that is near the real gap, or above it, gives other strengths, by resonance."]}, "run_times": {"this_property": ["r²SCAN DFPT Γ-point phonons, permittivity and Born charges with their ground state (10 atoms, 240 k-points, 675-point k-mesh for the density and further k-points of its own for the field's response): 5.7 min on 16 vCPUs (Intel Xeon).", "r²SCAN DFPT Raman tensors and χ⁽²⁾ with their ground state (10 atoms, 48 k-points, 1,296-point k-mesh for the density and further k-points of its own for the field's response): 26 min on 16 vCPUs (Intel Xeon).", "Together these used 8.3 vCPU-hours."]}}